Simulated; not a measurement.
{"material": "amorphous SiO₂/largely crystalline HfO₂ with an oxide layer of 50% La and 50% Ta", "family": "dipole layers between amorphous silica and largely crystalline hafnia", "design": {"dopant": "La", "codopant": "Ta", "share": 50}, "added_cations_1e14_per_cm2": {"La": 3.63, "Ta": 3.63}, "method": "Learned potentials made this structure. NEP89 quenched the two films, and PET-MAD relaxed them, and then, with every mass set to 25 u, melted the middle of the stack at 5000 K, held it at 3200 K for 4.5 ps, cooled it to 1400 K in 9 ps and then to 100 K, and relaxed it. r²SCAN at 500 eV (PAW, Γ point, dipole correction) then relaxed it for up to 12 steps, towards 0.12 eV/Å. Atoms tagged 0 stayed where the potentials put them, and those tagged 2 moved as one body. The undoped stacks' and crystalline oxides' values were calculated beforehand in the DFT code, with the same PAW files. A threshold shift is the vacuum step of a blank, which is the same stack with a layer of HfO₂, less this stack's.", "check_against_measurements": "This method missed its check: for six elements, differences between mean shifts were 0.32 V off, where 0.25 was allowed and predicting no change gives 0.44. That supports a large change's direction, and not its size. The other quantities are unchecked.", "limits": "There is no silicon channel, gate metal or fixed charge, and the layer was put at the interface by hand. The potentials have no explicit long-range electrostatics. PET-MAD's energies favour large dipoles more than r²SCAN's do, so it probably exaggerates differences between layers. The slab's free faces can set its gap. The melt's height is fixed by an assumed volume for each oxide, which the added thickness mostly repeats.", "note": "This is one small glass. Its step scatters from glass to glass by 0.6 to 1.2 V, depending on the layer, so only the mean of many is a prediction. A state's shares are as the DFT code divides it among the atoms, and another division would give other shares.", "zero_of_the_shifts": "The blank only adds HfO₂ to HfO₂, which should shift nothing, yet its vacuum step lies 0.26 ± 0.05 V from that of the stack with no layer, for an unknown cause. So the zero of these shifts is unsure by about that much, and those from the blank were mostly more negative than the measured ones.", "threshold_shift_of_all_cells_V": {"mean": -0.384, "standard_error": 0.066, "cells": 128, "mean_from_the_stack_with_no_layer": -0.119}, "r2SCAN": {"vacuum_step_hafnia_less_silica_eV": -1.114, "slab_gap_eV": 3.947, "highest_filled_state_shares": {"Si": 0.0, "O": 0.95, "Hf": 0.05, "La": 0.0, "Ta": 0.0}, "lowest_empty_state_shares": {"Si": 0.0, "O": 0.39, "Hf": 0.14, "La": 0.09, "Ta": 0.38}, "threshold_shift_V": -0.818, "largest_force_left_eV_per_angstrom": 0.112, "dopants": {"La": {"effective_coordination_number": 5.65, "oxygen_bond_angstrom": 2.457, "share_of_its_oxygens_on_Si": 0.23, "share_of_its_oxygens_on_Hf": 0.77}, "Ta": {"effective_coordination_number": 5.31, "oxygen_bond_angstrom": 1.953, "share_of_its_oxygens_on_Si": 0.14, "share_of_its_oxygens_on_Hf": 0.68}}, "Si_O_Si_bridges": 43, "oxygens_on_one_Si": 10, "O_O_bonds": 0}, "structure_from_the_learned_potentials": {"cell_angstrom": [10.5, 10.5, 30.0], "elements": "Si O O O O Si Si O O O Si O Si O O Si Si O Si Si O O O O O O O Si O O Si O O O O O O O Si O Si Si O O Si O Si O O O O Si O O O O Si O O O Si O O Si O O Si O O Si Si Si O Hf Hf O O O O O O O O Hf O Hf O O O O O Hf O Hf O Hf O O O O O Hf Hf O O Hf Hf O O O O O Hf Hf O O O O Hf Hf O O O O Hf Hf O O O O Hf Hf O O Hf Hf O Hf Hf O O O Hf O La Ta O La O Ta La O O O O O O O Ta O O O O O O O La Ta", "tags": "000001011011011100101010101100101100001101100101011011011110000110100100221222121111112221212121122121112212111222111122122112111222222112212211111111111111111111111111", "positions_angstrom": [[2.89, 8.423, 5.982], [7.888, 6.806, 6.33], [8.286, 2.009, 7.309], [9.665, 8.575, 5.834], [4.387, 8.602, 5.407], [5.262, 6.611, 18.995], [6.776, 9.222, 8.864], [4.02, 3.124, 10.177], [7.509, 3.939, 12.736], [8.072, 8.752, 8.0], [0.502, 9.782, 12.528], [10.047, 4.555, 10.621], [1.938, 3.24, 7.049], [7.313, 0.19, 9.37], [7.125, 3.168, 15.192], [9.043, 5.705, 10.078], [1.843, 8.073, 8.523], [3.144, 2.26, 6.57], [9.713, 7.069, 12.344], [1.388, 6.0, 6.524], [6.274, 2.138, 10.742], [4.971, 0.527, 5.817], [2.079, 9.409, 12.512], [1.742, 9.541, 5.625], [7.544, 5.477, 10.614], [8.966, 5.626, 8.519], [9.577, 7.117, 10.709], [7.227, 5.454, 12.194], [0.643, 9.047, 7.982], [0.4, 2.81, 6.745], [10.424, 1.227, 10.406], [2.182, 4.626, 6.286], [3.403, 7.231, 12.235], [2.07, 5.469, 19.478], [7.006, 9.18, 5.572], [5.868, 2.868, 6.261], [1.496, 6.551, 8.056], [10.315, 5.756, 6.226], [3.01, 8.558, 11.46], [6.388, 8.411, 10.217], [8.16, 8.385, 6.406], [7.401, 0.949, 10.783], [6.85, 10.383, 11.884], [10.125, 0.452, 6.354], [8.85, 5.644, 6.895], [1.351, 2.005, 10.688], [0.329, 9.528, 6.444], [2.19, 8.257, 10.079], [4.987, 1.571, 8.321], [8.899, 1.611, 11.039], [0.402, 6.006, 12.679], [9.874, 1.693, 7.326], [0.11, 10.252, 11.027], [4.305, 9.534, 11.213], [2.157, 7.042, 5.547], [5.707, 8.284, 13.019], [5.837, 9.099, 11.645], [2.028, 4.331, 11.316], [10.071, 8.515, 12.932], [5.635, 9.435, 7.737], [4.702, 1.822, 6.728], [6.578, 3.609, 8.623], [3.113, 8.473, 7.599], [0.527, 4.555, 11.94], [0.339, 0.446, 13.618], [1.97, 3.516, 8.634], [2.358, 3.22, 10.172], [10.328, 1.296, 8.811], [8.047, 4.34, 6.431], [5.447, 2.67, 9.442], [7.188, 3.207, 7.153], [5.518, 9.542, 6.124], [3.515, 2.031, 22.766], [0.015, 0.561, 24.159], [0.122, 4.696, 20.334], [7.011, 2.031, 22.77], [5.26, 4.518, 24.535], [5.266, 6.96, 24.586], [7.441, 1.19, 19.915], [5.267, 9.768, 24.532], [1.978, 4.264, 16.753], [5.091, 0.259, 19.984], [8.638, 8.702, 20.992], [5.56, 1.911, 18.84], [5.365, 3.198, 20.845], [6.856, 4.581, 20.36], [0.012, 4.559, 22.578], [0.009, 7.282, 22.773], [0.02, 9.81, 22.574], [9.862, 0.262, 16.791], [1.768, 9.765, 24.529], [3.367, 4.25, 20.344], [3.512, 4.56, 22.58], [8.637, 0.64, 18.375], [0.013, 2.034, 22.772], [6.386, 4.694, 16.5], [10.189, 3.784, 18.642], [3.513, 7.28, 22.776], [8.761, 4.518, 24.534], [8.218, 0.996, 14.214], [7.017, 7.278, 22.767], [0.684, 1.138, 15.414], [6.935, 9.782, 20.499], [10.339, 0.065, 19.467], [1.767, 1.707, 24.582], [3.516, 0.561, 24.157], [8.752, 2.866, 13.847], [8.759, 6.963, 24.593], [5.273, 1.291, 14.294], [8.707, 3.946, 20.833], [1.428, 1.7, 17.432], [3.519, 9.805, 22.575], [7.013, 5.812, 24.162], [8.761, 3.148, 23.061], [4.635, 3.618, 16.027], [6.909, 6.511, 19.197], [3.528, 5.143, 13.923], [7.819, 9.392, 18.616], [7.012, 0.563, 24.161], [8.763, 8.398, 23.058], [5.463, 8.46, 20.992], [1.761, 4.515, 24.534], [8.767, 9.771, 24.526], [9.987, 6.608, 19.879], [10.366, 4.362, 16.828], [1.762, 8.396, 23.058], [5.947, 5.837, 14.949], [1.89, 8.462, 20.952], [3.742, 3.04, 18.747], [5.261, 1.712, 24.588], [5.262, 3.15, 23.06], [5.266, 8.396, 23.059], [1.757, 6.957, 24.588], [7.014, 9.808, 22.577], [0.008, 5.811, 24.164], [3.712, 9.264, 20.353], [1.657, 3.393, 20.976], [1.764, 3.149, 23.058], [3.51, 5.81, 24.165], [4.452, 1.205, 17.18], [8.761, 1.711, 24.588], [7.014, 4.556, 22.579], [0.019, 8.549, 20.31], [4.894, 5.681, 20.295], [3.946, 9.992, 15.152], [1.166, 10.321, 17.97], [2.59, 1.83, 15.138], [5.004, 3.527, 13.54], [8.296, 6.481, 12.916], [4.525, 6.696, 13.784], [2.501, 6.604, 17.232], [10.02, 2.852, 15.483], [4.198, 7.864, 18.892], [7.105, 1.455, 17.31], [10.456, 3.429, 12.925], [1.736, 9.884, 16.163], [0.246, 6.293, 16.752], [0.583, 8.444, 18.325], [6.758, 1.008, 15.41], [4.956, 5.868, 17.579], [6.226, 9.798, 15.753], [3.707, 7.668, 15.226], [6.532, 3.743, 18.553], [2.709, 10.242, 18.942], [5.651, 5.611, 12.378], [8.364, 5.174, 16.779], [8.85, 7.235, 17.763], [3.183, 2.704, 16.802]]}, "structure_after_r2SCAN": {"cell_angstrom": [10.5, 10.5, 30.0], "elements": "Si O O O O Si Si O O O Si O Si O O Si Si O Si Si O O O O O O O Si O O Si O O O O O O O Si O Si Si O O Si O Si O O O O Si O O O O Si O O O Si O O Si O O Si O O Si Si Si O Hf Hf O O O O O O O O Hf O Hf O O O O O Hf O Hf O Hf O O O O O Hf Hf O O Hf Hf O O O O O Hf Hf O O O O Hf Hf O O O O Hf Hf O O O O Hf Hf O O Hf Hf O Hf Hf O O O Hf O La Ta O La O Ta La O O O O O O O Ta O O O O O O O La Ta", "tags": "000001011011011100101010101100101100001101100101011011011110000110100100221222121111112221212121122121112212111222111122122112111222222112212211111111111111111111111111", "positions_angstrom": [[2.89, 8.423, 5.982], [7.888, 6.806, 6.33], [8.286, 2.009, 7.309], [9.665, 8.575, 5.834], [4.387, 8.602, 5.407], [5.578, 6.594, 18.929], [6.776, 9.222, 8.864], [4.05, 3.115, 10.166], [7.65, 3.906, 12.76], [8.072, 8.752, 8.0], [0.575, 9.797, 12.509], [10.16, 4.627, 10.579], [1.938, 3.24, 7.049], [7.316, 0.195, 9.362], [7.386, 3.111, 15.204], [9.106, 5.74, 10.067], [1.843, 8.073, 8.523], [3.144, 2.26, 6.57], [9.77, 7.122, 12.317], [1.388, 6.0, 6.524], [6.305, 2.136, 10.74], [4.971, 0.527, 5.817], [2.118, 9.322, 12.5], [1.742, 9.541, 5.625], [7.635, 5.446, 10.633], [8.966, 5.626, 8.519], [9.598, 7.174, 10.685], [7.348, 5.408, 12.214], [0.643, 9.047, 7.982], [0.4, 2.81, 6.745], [10.468, 1.235, 10.401], [2.182, 4.626, 6.286], [3.516, 7.182, 12.211], [2.399, 5.447, 19.426], [7.006, 9.18, 5.572], [5.868, 2.868, 6.261], [1.496, 6.551, 8.056], [10.315, 5.756, 6.226], [3.065, 8.502, 11.452], [6.418, 8.4, 10.216], [8.16, 8.385, 6.406], [7.436, 0.946, 10.776], [6.884, 10.382, 11.872], [10.125, 0.452, 6.354], [8.85, 5.644, 6.895], [1.387, 2.027, 10.684], [0.329, 9.528, 6.444], [2.226, 8.218, 10.076], [4.987, 1.571, 8.321], [8.939, 1.598, 11.04], [0.511, 6.104, 12.61], [9.874, 1.693, 7.326], [0.187, 10.259, 11.005], [4.341, 9.512, 11.214], [2.157, 7.042, 5.547], [5.776, 8.294, 13.024], [5.88, 9.094, 11.639], [2.121, 4.384, 11.268], [10.089, 8.571, 12.928], [5.635, 9.435, 7.737], [4.702, 1.822, 6.728], [6.578, 3.609, 8.623], [3.113, 8.473, 7.599], [0.635, 4.638, 11.897], [0.501, 0.503, 13.561], [1.97, 3.516, 8.634], [2.396, 3.234, 10.161], [10.328, 1.296, 8.811], [8.047, 4.34, 6.431], [5.469, 2.661, 9.44], [7.188, 3.207, 7.153], [5.518, 9.542, 6.124], [3.844, 2.004, 22.686], [0.343, 0.533, 24.079], [0.437, 4.655, 20.25], [7.34, 2.003, 22.69], [5.589, 4.491, 24.456], [5.595, 6.932, 24.506], [7.764, 1.167, 19.903], [5.596, 9.74, 24.452], [2.247, 4.238, 16.715], [5.414, 0.231, 19.912], [8.964, 8.664, 20.921], [5.866, 1.882, 18.786], [5.692, 3.18, 20.766], [7.183, 4.562, 20.271], [0.341, 4.531, 22.498], [0.338, 7.255, 22.693], [0.349, 9.782, 22.494], [10.175, 0.321, 16.764], [2.096, 9.738, 24.45], [3.691, 4.227, 20.288], [3.841, 4.532, 22.5], [8.988, 0.694, 18.377], [0.342, 2.006, 22.692], [6.653, 4.686, 16.433], [10.49, 3.742, 18.552], [3.842, 7.252, 22.696], [9.09, 4.491, 24.454], [8.43, 0.95, 14.187], [7.346, 7.251, 22.687], [0.976, 1.146, 15.353], [7.269, 9.748, 20.425], [10.695, 0.045, 19.422], [2.096, 1.679, 24.502], [3.844, 0.533, 24.077], [8.946, 2.826, 13.835], [9.088, 6.935, 24.513], [5.529, 1.236, 14.278], [9.032, 3.913, 20.75], [1.778, 1.671, 17.39], [3.848, 9.777, 22.495], [7.342, 5.785, 24.083], [9.09, 3.121, 22.981], [4.915, 3.593, 15.967], [7.227, 6.5, 19.102], [3.656, 5.092, 13.915], [8.201, 9.417, 18.553], [7.341, 0.535, 24.081], [9.091, 8.371, 22.978], [5.785, 8.432, 20.911], [2.089, 4.487, 24.454], [9.096, 9.744, 24.446], [10.31, 6.56, 19.789], [10.634, 4.355, 16.746], [2.091, 8.368, 22.978], [6.129, 5.793, 14.876], [2.21, 8.447, 20.873], [4.057, 3.025, 18.683], [5.59, 1.684, 24.508], [5.591, 3.123, 22.981], [5.595, 8.369, 22.979], [2.086, 6.93, 24.508], [7.342, 9.781, 22.498], [0.337, 5.783, 24.084], [4.036, 9.247, 20.275], [1.982, 3.36, 20.896], [2.093, 3.121, 22.978], [3.839, 5.783, 24.086], [4.775, 1.197, 17.106], [9.09, 1.684, 24.508], [7.343, 4.529, 22.499], [0.34, 8.506, 20.235], [5.228, 5.657, 20.225], [4.234, 9.941, 15.158], [1.475, 10.296, 17.904], [2.876, 1.851, 15.069], [5.129, 3.444, 13.532], [8.391, 6.478, 12.916], [4.665, 6.629, 13.748], [2.769, 6.586, 17.21], [10.291, 2.847, 15.413], [4.512, 7.839, 18.822], [7.411, 1.408, 17.304], [10.589, 3.507, 12.879], [1.988, 9.88, 16.062], [0.526, 6.281, 16.653], [0.887, 8.419, 18.244], [7.004, 0.975, 15.416], [5.242, 5.838, 17.526], [6.503, 9.751, 15.755], [3.932, 7.621, 15.222], [6.85, 3.72, 18.47], [3.058, 10.16, 18.801], [5.765, 5.568, 12.356], [8.641, 5.168, 16.674], [9.157, 7.262, 17.645], [3.456, 2.695, 16.767]]}, "run_times": ["melt and quench of 2 cells with the learned potential PET-MAD, 64 runs (168 atoms): 2,310 to 6,753 s each on 4 vCPUs (AMD EPYC, Intel Xeon).", "r²SCAN relaxation, 128 runs (168 atoms): 128 to 709 s each on 16 vCPUs (AMD EPYC, Intel Xeon).", "HSE06 single point, 4 runs (168 atoms): 451 to 754 s each on 16 vCPUs (AMD EPYC)."]}